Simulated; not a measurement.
{"formula": "MnSbSe2Cl", "space_group": "C2/m", "property": "band gap", "method": {"name": "HSE06, without phonons or spin–orbit coupling, but for the values that name the coupling", "program": "dft", "known_error": "We have no test on such magnets, and in our tests on 44 magnetic insulators of 3d metals HSE06 missed the measured gap by 0.7 eV on average."}, "notes": ["Whether the gap is direct is judged in the zone of the magnetic cell, which is twice as large as the crystal's primitive cell and folds its bands.", "That is with the moments along c, and is only an estimate, since a magnet's band edges may be other states in the two methods.", "The remaining notes are on the crystal's structure and ground state.", "r²SCAN+rVV10 can choose the wrong magnetic order, or give one to a crystal that really has none."], "values": {"band_gap_eV": 2.03, "gap_type": "indirect", "least_direct_gap_eV": 2.18, "band_gap_with_spin_orbit_eV": 1.96}, "structure": {"cell": {"a": 12.938, "b": 3.887, "c": 9.795, "beta": 92.41}, "sites": [["Mn", "2a", 0, 0, 0], ["Mn", "2c", 0, 0, 0.5], ["Sb", "4i", 0.2819, 0, 0.3032], ["Se", "4i", 0.0787, 0, 0.7501], ["Se", "4i", 0.3632, 0, 0.5533], ["Cl", "4i", 0.3807, 0, 0.9278]], "relaxed_in": "r²SCAN+rVV10", "starting_structure": "a calculated one, made by putting other elements into a structure from the Materials Project or the Crystallography Open Database and relaxing it with the learned potential PET-OMat"}, "ground_state": {"method": "r²SCAN+rVV10", "program": "dft", "energy_above_hull_meV_per_atom": 10, "band_gap_eV": 1.48, "band_gap_with_spin_orbit_eV": 1.4, "magnetic_order": "antiferromagnetic"}, "notes_on_the_results": {"notes": ["The gap with spin–orbit coupling is HSE06's, less the 0.07 eV that the coupling takes from the gap in r²SCAN+rVV10 on this structure."]}, "run_times": {"this_property": ["HSE06 single point with band energies (20 atoms, 18 k-points, bands at 9 k-points, spin-polarised): 64 s on 16 vCPUs (AMD EPYC)."]}}